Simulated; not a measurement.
{"what": "Modifying a surface, as before an etch: added F, on bare Mo(100)", "coverage": "16 F atoms in the cell, which is 20.2 per nm², or 2 for each (1×1) cell of the unreconstructed face", "series": "The coverage changes, through 1, 2, 4, 6, 8, 12, 16 and 24 in the cell.", "method": "Plane-wave PAW DFT in our DFT code, with a smooth cutoff centred on 570 eV, a shifted 4×4 mesh, a dipole correction, and Gaussian smearing of 0.2 eV, extrapolated to zero. Slabs and gases were relaxed in r²SCAN+rVV10. RPBE and rev-vdW-DF2 are single points on the r²SCAN+rVV10 structures and lattice, and of those only rev-vdW-DF2 has dispersion. The cell keeps the untreated lattice, so a modified layer can be strained. Energies have no zero-point, thermal or spin–orbit terms, and none is a barrier. Each slab's energy had a search for lower electronic states, spin-polarised ones included. Each gas is the lowest of a few shapes, in each functional's own lowest spin, which needn't be the measured ground state.", "starting_surface": "Mo₅₆, over 79.1 Å². The slab was cut from the bulk crystal, with 7 atomic layers. The lowest 2 are held at the bulk's places. It lacks any reconstruction that needs a larger cell or another number of atoms, which the real clean face can have.", "search": "Basin hopping with short anneals, on the learned potentials PET-MAD-XS and PET-MAD-S (1.6), which have no spin, tried 23,632 structures, with the added atoms on the surface, in its bonds and beneath it. From the lowest, 400 more were tried on another learned potential. The lowest structures on like materials, at a neighbouring coverage (after a further search) and with other added elements were also tried here, first on a learned potential. The surface's own atoms could move, but none was added or lost. A structure didn't count if a molecule had come off, if two like added atoms had bonded, if one lay among the held atoms, or if it stood over 6 Å above the starting top. DFT calculated 20 of them and relaxed 12, with PET-MAD-S choosing the optimiser's steps. The lowest in this cell needn't be the real surface's form, nor one that it can reach.", "known_errors": "This kind's check against measurements passed for structures, and missed for energies and levels. In r²SCAN+rVV10, 25 bond lengths of adatoms on metals, Si and Ge were off by a mean 1.3% (0.03 Å), and the commonest site was right in all 30 layers, though for I on Ni(100) the lowest structure was a rebuilt one, and not the measured overlayer. It overbound H, O, Cl and I on metals by a mean 12% of the bond to the free atom (0.41 eV in 14 cases, against a mark of 8%), and by 28% in the four with a halogen. On those 14, rev-vdW-DF2 erred by 12% and RPBE by 5%. They take the lowest calculated coverage, which can be below the measured one. In r²SCAN+rVV10, eight changes of a work function, ionisation energy or electron affinity were off by a mean 38% (0.51 eV, against a mark of 25%), and 11 of 12 measured signs were right. The largest error was 87% (2.6 eV), for O on diamond, where the search found a rebuilt layer that the real surface needn't have. Against nine measured enthalpies of reactions among main-group gases, the bare electronic energies were off by a mean 2% (0.16 eV) in r²SCAN+rVV10, 8% in RPBE, 5% in rev-vdW-DF2 and 2% in HSE06. Against four of tungsten's fluorides, which also lack spin–orbit coupling, r²SCAN+rVV10 overbound by a mean 7% (0.9 eV). Removal energies haven't been checked against measurements, and aren't etch rates. They can jump by several eV between coverages, with how well the hole heals. Of about 1,600 whose remaining atoms another calculation also reached, a fifth were over 10% lower with the rest in its lowest known form. RPBE's removal energies can be far below the others'. In one test each on Si, TiN and HfO₂, relaxing the slabs in RPBE at its own volume raised them by 1, 5 and 19% (up to 0.65 eV), which closed under a fifth of that difference. A second search, twice as hard and from another seed, ended over 0.05 eV a cell above or below the first in 3 of 78 plain overlayers, and in 33 of 76 rebuilt layers. Those 33 differed by a median 3% of the mean reaction energy (0.04 eV), and four by over 10%. On the same structures and one k-point, VASP differed from our DFT code by a mean 0.7% in both 173 reaction energies (0.01 eV) and 100 removal energies (0.03 eV). Lower structures can still have been missed. A rebuilt layer's shift of levels depends on the structure that its search ended in, which all the methods share. In 76 such layers a second search moved it by a mean 22% (0.24 eV) in r²SCAN+rVV10, and by up to 2 eV, with a change of sign. It moved 78 plain overlayers' shifts by a mean 4%, and seven of those by 0.05 to 0.5 eV. ", "doubts": ["Some of these results are doubtful; see the notes after them."], "lowest_structure_in_r²SCAN+rVV10": "Back bonds broken in the cell: 6. Added atoms that lie beneath a neighbour: 3. Atoms other than H, N, O, S and halogens that lie over 1.2 Å from the starting places that they best match: 1 Mo (up to 3.8 Å; 1 lifted by over 1.5 Å, and at most 3.2). New bonds among the surface's own atoms: 1 Mo–Mo.", "reaction_energies_eV (negative is downhill)": [{"reaction": "1/2 F₂(g) → F(surface)", "mean_from_the_starting_surface": {"r²SCAN+rVV10": -3.95, "RPBE": -3.34, "rev-vdW-DF2": -3.68}, "methods_on_its_sign": "they agree", "mean_from_12_to_16_in_the_cell": {"r²SCAN+rVV10": -3.09, "RPBE": -2.71, "rev-vdW-DF2": -2.85}}, {"reaction": "F(g) → F(surface)", "mean_from_the_starting_surface": {"r²SCAN+rVV10": -4.82, "RPBE": -4.31, "rev-vdW-DF2": -4.86}, "methods_on_its_sign": "they agree"}, {"reaction": "HF(g) → F(surface) + 1/2 H₂(g)", "mean_from_the_starting_surface": {"r²SCAN+rVV10": -1.14, "RPBE": -0.64, "rev-vdW-DF2": -0.97}, "methods_on_its_sign": "they agree"}], "taking_off_an_atom": {"about": "The energy to take one atom of the surface into the gas, alone or with ligands from within 5 Å. PET-MAD-S ranked up to 12 unlike atoms that have enough within that reach, mostly with only their own and the nearest others, and DFT relaxed what the easiest of those left behind. That had no further search, so each value is an upper bound on its reaction's energy in this cell. A lone atom was taken from a modified site. Bonds and moves are net changes, since a like atom can drop into the hole. Only these products were tried.", "from_this_surface": [{"leaves_as": "MoF₃(g)", "its_unpaired_electrons_in_r²SCAN+rVV10": 3, "energy_eV": {"r²SCAN+rVV10": 3.39, "RPBE": 2.41, "rev-vdW-DF2": 3.31}, "methods_on_the_sign": "they agree", "bonds_cut": {"Mo–F": 3}, "net_bonds_gained_by_the_rest": {"Mo–F": 1}, "its_ligands": "It had 3 of its 3 ligands already.", "atoms_tried": 8, "largest_move_of_the_rest_Å": 0.81, "doubts": ["Some of these results are doubtful; see the notes after them."], "notes_on_the_results": {"doubts": ["It's magnetic in r²SCAN+rVV10 (11.6 μB over all atoms) but hardly or not at all in RPBE, so that may be r²SCAN's known excess of magnetism."]}}, {"leaves_as": "MoF₄(g)", "its_unpaired_electrons_in_r²SCAN+rVV10": 2, "energy_eV": {"r²SCAN+rVV10": 2.16, "RPBE": 0.75, "rev-vdW-DF2": 1.95}, "methods_on_the_sign": "they agree", "bonds_cut": {"Mo–F": 3}, "net_bonds_gained_by_the_rest": {"Mo–F": 1, "Mo–Mo": -1}, "its_ligands": "It had 4 of its 4 ligands already.", "atoms_tried": 8, "largest_move_of_the_rest_Å": 1.45, "doubts": ["Some of these results are doubtful; see the notes after them."], "notes_on_the_results": {"doubts": ["It's magnetic in r²SCAN+rVV10 (11.4 μB over all atoms) but hardly or not at all in RPBE, so that may be r²SCAN's known excess of magnetism."]}}, {"leaves_as": "MoF₆(g)", "its_unpaired_electrons_in_r²SCAN+rVV10": 0, "energy_eV": {"r²SCAN+rVV10": 2.37, "RPBE": 0.22, "rev-vdW-DF2": 1.57}, "methods_on_the_sign": "they agree", "bonds_cut": {"Mo–F": 3}, "its_ligands": "It had 6 of its 6 ligands already.", "atoms_tried": 8, "largest_move_of_the_rest_Å": 0.34, "doubts": ["Some of these results are doubtful; see the notes after them."], "notes_on_the_results": {"doubts": ["It's magnetic in r²SCAN+rVV10 (11.6 μB over all atoms) but hardly or not at all in RPBE, so that may be r²SCAN's known excess of magnetism."]}}], "from_the_starting_surface": [{"leaves_as": "Mo(g)", "its_unpaired_electrons_in_r²SCAN+rVV10": 6, "energy_eV": {"r²SCAN+rVV10": 6.42, "RPBE": 5.95, "rev-vdW-DF2": 7.12}, "methods_on_the_sign": "they agree", "bonds_cut": {"Mo–Mo": 6}, "atoms_tried": 3, "largest_move_of_the_rest_Å": 0.22, "doubts": ["Some of these results are doubtful; see the notes after them."], "notes_on_the_results": {"doubts": ["It's magnetic in r²SCAN+rVV10 (11.4 μB over all atoms) but hardly or not at all in RPBE, so that may be r²SCAN's known excess of magnetism."]}}]}, "the_modified_layer": {"about": "All in r²SCAN+rVV10, as means over each group. For the surface's own atoms, two numbers are the values before and after the modification. Bonds are judged by distance. A back bond joins two of the starting surface's atoms, other than H and terminal groups, and counts as broken once it's 25% longer or another atom has gone into it. ICOHP (more negative for a stronger covalent bond, and not a bond energy) and the bond order ICOBI come from our DFT code's own, still provisional projection, and compare only between bonds of the same elements. Bader's charges are left out where their basins are in doubt. Löwdin's depend on the projection, and show only trends.", "added_atoms": [{"atoms": "8 F, bonded to 2 Mo", "height_over_those_Å": 1.33, "Bader_charge_e": -0.66, "Löwdin_charge_e": -0.45, "F–Mo": {"length_Å": 2.075, "range_Å": [2.0, 2.16], "ICOHP_eV": -2.96, "ICOBI": 0.33}}, {"atoms": "3 F, bonded to 2 Mo, with at least one of those over 0.6 Å above it", "height_over_those_Å": 0.26, "Bader_charge_e": -0.69, "Löwdin_charge_e": -0.47, "F–Mo": {"length_Å": 2.062, "range_Å": [1.96, 2.16], "ICOHP_eV": -3.12, "ICOBI": 0.35}}, {"atoms": "3 F, bonded to 1 Mo", "height_over_those_Å": 0.83, "Bader_charge_e": -0.55, "Löwdin_charge_e": -0.35, "F–Mo": {"length_Å": 1.826, "ICOHP_eV": -6.42, "ICOBI": 0.88}}, {"atoms": "2 F, bonded to 3 Mo", "height_over_those_Å": 0.94, "Bader_charge_e": -0.71, "Löwdin_charge_e": -0.43, "F–Mo": {"length_Å": 2.163, "range_Å": [2.05, 2.28], "ICOHP_eV": -2.24, "ICOBI": 0.24}}], "lowest_and_highest_added_atom_over_the_starting_top_Å": [0.02, 4.49], "mean_distance_to_the_nearest_like_added_atom_Å": {"F": 2.51}, "the_surface's_atoms": [{"atoms": "4 Mo, bonded to 1 F of the added atoms", "rise_Å": -0.04, "Bader_charge_e": [0.05, 0.19], "change_of_Löwdin_charge_e": 0.11, "back_bonds_an_atom": {"before": 8.0, "kept": 7.0, "broken": 1.0}, "kept_back_bonds": {"to": "Mo", "length_Å": [2.7, 2.755], "ICOHP_eV": [-2.07, -2.0], "ICOBI": [0.532, 0.53]}}, {"atoms": "2 Mo, bonded to 2 F of the added atoms", "rise_Å": -0.01, "Bader_charge_e": [-0.1, 0.76], "change_of_Löwdin_charge_e": 0.61, "size_of_the_Hirshfeld_moment_μB": [0, 0.06], "back_bonds_an_atom": {"before": 6.0, "kept": 5.5, "broken": 0.5}, "kept_back_bonds": {"to": "Mo", "length_Å": [2.703, 2.777], "ICOHP_eV": [-2.21, -2.0], "ICOBI": [0.614, 0.56]}}, {"atoms": "3 Mo, bonded to 3 F of the added atoms", "rise_Å": 0.13, "Bader_charge_e": [-0.1, 0.9], "change_of_Löwdin_charge_e": 0.69, "back_bonds_an_atom": {"before": 6.0, "kept": 6.0, "new": {"Mo": 0.3}}, "kept_back_bonds": {"to": "Mo", "length_Å": [2.713, 2.827], "ICOHP_eV": [-2.18, -1.77], "ICOBI": [0.605, 0.495]}}, {"atoms": "2 Mo, bonded to 4 F of the added atoms", "rise_Å": 0.27, "Bader_charge_e": [-0.1, 1.17], "change_of_Löwdin_charge_e": 0.9, "back_bonds_an_atom": {"before": 6.0, "kept": 5.5, "broken": 0.5, "new": {"Mo": 0.5}}, "kept_back_bonds": {"to": "Mo", "length_Å": [2.704, 2.858], "ICOHP_eV": [-2.21, -1.63], "ICOBI": [0.613, 0.469]}}, {"atoms": "1 lifted Mo, bonded to 6 F of the added atoms", "rise_Å": 3.2, "Bader_charge_e": [-0.1, 2.82], "change_of_Löwdin_charge_e": 2.0, "size_of_the_Hirshfeld_moment_μB": [0, 0.97], "back_bonds_an_atom": {"before": 6.0, "kept": 0.0, "broken": 6.0}}], "broken_back_bonds_in_the_cell": 6, "the_cell's_net_and_summed_absolute_moments_μB": {"before": [6.67, 10.8], "after": [5.71, 12.7], "note": "9.3 of that last sum lies on the held atoms at the slab's back, and not in the modified layer."}}, "levels_eV": {"work_function_before_and_after": {"r²SCAN+rVV10": [4.15, 6.43], "RPBE": [3.91, 6.05], "rev-vdW-DF2": [4.36, 6.35]}, "its_change": {"r²SCAN+rVV10": 2.28, "RPBE": 2.14, "rev-vdW-DF2": 1.99}}, "other_structures": {"others_that_r²SCAN+rVV10_relaxed_to_within_0.01_to_0.2_eV_a_cell": 4}, "structure": {"about": "Relaxed in r²SCAN+rVV10, in Cartesian Å, and without its 32 deepest atoms.", "cell": [[8.893, 0.0, 0.0], [0.0, 8.893, 0.0], [0.0, 0.0, 29.0]], "added": ["F 6.17 1.39 15.79", "F 8.61 2.20 15.36", "F 6.75 4.14 14.84", "F 5.25 2.36 13.51", "F 7.15 0.80 13.36", "F 0.82 5.08 12.98", "F 3.49 0.66 12.83", "F 7.94 3.07 12.83", "F 1.54 7.54 12.82", "F 5.31 7.71 12.81", "F 1.02 1.15 12.76", "F 3.42 5.74 12.74", "F 3.08 3.23 12.66", "F 7.78 7.49 12.64", "F 5.63 3.59 11.36", "F 7.59 5.37 11.33"], "others": ["Mo 7.00 2.38 14.50", "Mo 4.42 1.93 11.60", "Mo 0.36 6.55 11.54", "Mo 6.54 8.81 11.48", "Mo 2.15 4.59 11.42", "Mo 2.20 8.86 11.40", "Mo 4.37 6.74 11.31", "Mo 0.08 2.14 11.28", "Mo 6.69 2.20 9.90", "Mo 4.45 0.01 9.82", "Mo 2.23 2.26 9.82", "Mo 8.87 0.01 9.82", "Mo 8.88 4.39 9.81", "Mo 6.66 6.65 9.79", "Mo 4.48 4.47 9.76", "Mo 2.24 6.68 9.75", "Mo 6.67 8.89 8.30", "Mo 4.45 2.23 8.30", "Mo 8.88 6.66 8.28", "Mo 2.23 4.44 8.27", "Mo 8.87 2.23 8.26", "Mo 2.22 0.02 8.25", "Mo 4.47 6.66 8.24", "Mo 6.68 4.43 8.23"]}, "notes_on_the_results": {"doubts": ["It's magnetic in r²SCAN+rVV10 (12.7 μB over all atoms) but hardly or not at all in RPBE, so that may be r²SCAN's known excess of magnetism.", "Of the starting surface: It's magnetic in r²SCAN+rVV10 (10.8 μB over all atoms) but hardly or not at all in RPBE, so that may be r²SCAN's known excess of magnetism."]}, "run_times": ["r²SCAN+rVV10 relaxation of the starting surface in our DFT code, with other functionals' single points (56 atoms): 2,791 s on 32 vCPUs (AMD EPYC).", "r²SCAN+rVV10 relaxations of a gas in our DFT code, with other functionals' single points, 8 runs (1 to 7 atoms): 29 to 3,487 s each on 8 vCPUs (AMD EPYC, Intel Xeon).", "r²SCAN+rVV10 relaxations with the treatment undone, in our DFT code (56 atoms): 1,152 s on 32 vCPUs (AMD EPYC 9755).", "r²SCAN+rVV10 relaxations of the surfaces that products leave behind, in our DFT code, with other functionals' single points, 3 runs (55 to 68 atoms): 1,841 to 8,664 s each on 32 vCPUs (AMD EPYC, AMD EPYC 9755, Intel Xeon).", "basin hopping on the learned potentials PET-MAD-XS and PET-MAD-S (1.6), 3 runs (72 atoms): 1,695 to 2,234 s each on 16 vCPUs (AMD EPYC, Intel Xeon).", "random changes to structures, with no calculation, 2 runs: 3 to 4 s each on 4 vCPUs (AMD EPYC).", "relaxations with a learned potential, and not DFT, 5 runs (72 atoms): 2 to 39 s each on one shared H100.", "r²SCAN+rVV10 relaxations of a coverage's candidates in our DFT code, with other functionals' single points (72 atoms): 14,062 s on 32 vCPUs (AMD EPYC)."]}